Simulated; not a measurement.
{"material": "amorphous SiO₂/largely crystalline HfO₂ with an oxide layer of 75% Nb and 25% B", "family": "dipole layers between amorphous silica and largely crystalline hafnia", "design": {"dopant": "Nb", "codopant": "B", "share": 25}, "added_cations_1e14_per_cm2": {"B": 1.81, "Nb": 5.44}, "method": "Learned potentials made this structure. NEP89 quenched the two films, and PET-MAD relaxed them, and then, with every mass set to 25 u, melted the middle of the stack at 5000 K, held it at 3200 K for 4.5 ps, cooled it to 1400 K in 9 ps and then to 100 K, and relaxed it. r²SCAN at 500 eV (PAW, Γ point, dipole correction) then relaxed it for up to 12 steps, towards 0.12 eV/Å. Atoms tagged 0 stayed where the potentials put them, and those tagged 2 moved as one body. The undoped stacks' and crystalline oxides' values were calculated beforehand in the DFT code, with the same PAW files. A threshold shift is the vacuum step of a blank, which is the same stack with a layer of HfO₂, less this stack's.", "check_against_measurements": "This method missed its check: for six elements, differences between mean shifts were 0.32 V off, where 0.25 was allowed and predicting no change gives 0.44. That supports a large change's direction, and not its size. The other quantities are unchecked. No measured shift was compared for B. No measured shift was compared for Nb.", "limits": "There is no silicon channel, gate metal or fixed charge, and the layer was put at the interface by hand. The potentials have no explicit long-range electrostatics. PET-MAD's energies favour large dipoles more than r²SCAN's do, so it probably exaggerates differences between layers. The slab's free faces can set its gap. The melt's height is fixed by an assumed volume for each oxide, which the added thickness mostly repeats.", "note": "This is one small glass. Its step scatters from glass to glass by 0.6 to 1.2 V, depending on the layer, so only the mean of many is a prediction. A state's shares are as the DFT code divides it among the atoms, and another division would give other shares.", "zero_of_the_shifts": "The blank only adds HfO₂ to HfO₂, which should shift nothing, yet its vacuum step lies 0.26 ± 0.05 V from that of the stack with no layer, for an unknown cause. So the zero of these shifts is unsure by about that much, and those from the blank were mostly more negative than the measured ones. This layer's mean shift is negative from the blank and positive from the stack with no layer, so the calculation doesn't show which way it moves a threshold.", "threshold_shift_of_all_cells_V": {"mean": -0.247, "standard_error": 0.063, "cells": 122, "mean_from_the_stack_with_no_layer": 0.011}, "r2SCAN": {"vacuum_step_hafnia_less_silica_eV": -1.181, "slab_gap_eV": 2.659, "highest_filled_state_shares": {"O": 0.93, "Si": 0.03, "Hf": 0.02, "Nb": 0.03, "B": 0.0}, "lowest_empty_state_shares": {"O": 0.31, "Si": 0.0, "Hf": 0.06, "Nb": 0.63, "B": 0.0}, "threshold_shift_V": -0.427, "largest_force_left_eV_per_angstrom": 16.474, "dopants": {"B": {"effective_coordination_number": 2.99, "oxygen_bond_angstrom": 1.373, "share_of_its_oxygens_on_Si": 0.5, "share_of_its_oxygens_on_Hf": 0.33}, "Nb": {"effective_coordination_number": 4.7, "oxygen_bond_angstrom": 1.926, "share_of_its_oxygens_on_Si": 0.25, "share_of_its_oxygens_on_Hf": 0.61}}, "Si_O_Si_bridges": 41, "oxygens_on_one_Si": 12, "O_O_bonds": 1}, "structure_from_the_learned_potentials": {"cell_angstrom": [10.5, 10.5, 29.0], "elements": "O O O Si O Si O Si O O O Si Si O Si O Si O O Si O O O Si Si O O O Si Si O Si O Si O Si O Si O Si O O Si O Si O O O O Si O O O O O O O O O O Si O Si O Si O O O O O Si O Hf Hf O Hf O O O O O O Hf O Hf Hf O Hf O Hf O O O O O Hf Hf Hf O O Hf O Hf O O O O Hf Hf O O O Hf O O O Hf O O Hf O O O Hf O O O O O O Hf O Hf O O O Hf O O Hf O O Hf O O Nb O O Nb O O O O O O O B O O Nb O O Nb O Nb O Nb B O O", "tags": "11101001101000111110100100000011100101010110010010110101001111001000111022211212212212111122111211121212112121212212112221222121211121221212122111111111111111111111111111", "positions_angstrom": [[1.324, 6.206, 15.264], [3.689, 9.331, 13.063], [9.736, 7.501, 16.983], [3.048, 6.274, 8.251], [2.41, 5.869, 9.734], [3.704, 4.766, 5.785], [3.866, 1.414, 7.296], [3.55, 0.401, 12.794], [10.257, 9.722, 12.155], [5.513, 8.206, 5.171], [6.337, 6.103, 14.558], [8.765, 9.824, 6.103], [5.03, 0.634, 8.113], [2.208, 0.648, 5.347], [2.757, 0.865, 9.958], [7.905, 9.873, 10.92], [5.622, 7.045, 8.816], [8.843, 7.71, 10.896], [8.381, 1.681, 9.664], [8.962, 6.721, 6.294], [3.702, 5.159, 14.85], [8.94, 5.704, 7.574], [10.147, 10.12, 5.259], [2.161, 5.209, 14.33], [7.987, 1.631, 8.09], [7.657, 6.452, 5.324], [0.04, 3.918, 8.731], [5.44, 9.821, 7.221], [5.764, 9.775, 5.614], [8.961, 4.293, 8.371], [2.569, 0.613, 11.529], [7.32, 8.342, 11.107], [0.289, 1.422, 8.573], [3.611, 1.467, 5.695], [2.461, 5.691, 5.182], [6.022, 6.756, 13.148], [8.666, 0.412, 7.293], [8.752, 2.866, 10.726], [1.766, 6.825, 7.429], [0.93, 10.456, 8.82], [6.324, 6.992, 7.368], [5.622, 5.542, 9.427], [2.75, 5.979, 11.36], [6.371, 1.542, 8.163], [6.106, 6.777, 5.762], [6.432, 5.727, 11.932], [8.414, 3.063, 7.441], [5.112, 5.533, 5.359], [4.301, 0.446, 9.541], [1.471, 6.856, 5.82], [6.289, 8.034, 9.889], [10.364, 9.499, 9.57], [4.819, 0.511, 5.019], [1.914, 5.472, 12.697], [8.879, 8.308, 6.699], [4.027, 5.017, 11.45], [3.632, 4.993, 7.406], [3.628, 3.132, 5.373], [1.185, 8.658, 14.322], [10.383, 2.722, 10.922], [9.448, 9.255, 10.855], [6.738, 8.121, 12.586], [1.202, 9.896, 5.765], [1.726, 8.403, 5.286], [5.529, 4.844, 10.911], [1.096, 9.805, 7.37], [4.09, 7.516, 8.449], [7.354, 10.024, 5.287], [8.325, 4.241, 9.869], [2.311, 2.465, 9.737], [0.705, 2.692, 9.514], [10.402, 6.494, 5.553], [4.143, 9.411, 23.547], [9.4, 9.406, 23.559], [5.289, 0.658, 23.981], [0.571, 0.371, 18.045], [0.147, 2.021, 16.723], [0.363, 2.406, 22.163], [4.337, 9.706, 18.098], [5.615, 5.91, 22.162], [5.286, 4.16, 23.976], [7.366, 0.697, 20.336], [4.139, 5.907, 23.547], [8.145, 2.406, 21.976], [1.231, 7.959, 16.238], [1.48, 0.658, 22.445], [4.666, 1.664, 19.083], [9.479, 6.282, 18.635], [5.848, 3.281, 10.964], [6.011, 5.884, 19.452], [0.366, 9.407, 22.164], [8.141, 5.909, 21.976], [0.038, 9.842, 16.2], [6.636, 7.606, 20.397], [4.453, 7.141, 13.187], [1.475, 7.656, 22.441], [4.344, 1.307, 17.176], [3.368, 2.818, 19.91], [7.143, 1.241, 14.045], [2.849, 0.662, 23.92], [8.399, 9.117, 16.643], [0.042, 7.652, 23.974], [2.611, 5.966, 19.786], [5.285, 7.658, 23.978], [5.603, 0.698, 15.804], [1.599, 9.043, 18.099], [8.104, 0.658, 23.938], [2.93, 9.223, 19.576], [4.14, 2.407, 23.549], [1.922, 0.476, 19.892], [2.888, 5.904, 21.958], [9.77, 4.289, 17.178], [1.477, 4.156, 22.442], [2.894, 9.418, 21.959], [1.684, 4.111, 20.374], [5.62, 9.411, 22.168], [8.172, 2.624, 19.891], [9.35, 7.764, 19.867], [2.846, 4.159, 23.915], [9.397, 2.403, 23.559], [0.36, 5.905, 22.159], [2.875, 1.171, 14.047], [8.1, 7.658, 23.933], [6.731, 4.158, 22.458], [0.042, 4.155, 23.977], [6.804, 4.127, 20.36], [2.893, 2.405, 21.958], [8.104, 2.766, 12.167], [2.846, 7.66, 23.91], [7.031, 8.73, 18.115], [7.97, 9.205, 19.817], [10.148, 1.977, 19.228], [9.395, 5.904, 23.558], [9.257, 10.058, 18.393], [8.099, 4.157, 23.932], [8.149, 9.415, 21.977], [8.516, 2.783, 16.503], [0.047, 0.655, 23.979], [7.613, 5.832, 18.394], [6.735, 0.659, 22.462], [1.8, 7.702, 20.385], [5.62, 2.408, 22.169], [6.73, 7.659, 22.459], [4.222, 4.627, 19.71], [7.503, 2.543, 18.073], [1.498, 1.884, 15.181], [7.973, 0.676, 16.13], [7.175, 3.906, 15.72], [5.406, 4.725, 15.676], [5.339, 6.051, 17.216], [2.878, 7.618, 11.559], [2.42, 0.897, 16.628], [4.116, 7.275, 19.189], [1.594, 3.666, 14.682], [1.104, 5.685, 18.451], [4.631, 3.224, 16.573], [6.846, 0.828, 15.294], [6.232, 8.558, 15.859], [5.494, 3.52, 13.817], [6.255, 2.386, 12.708], [2.223, 2.878, 18.281], [9.573, 4.341, 19.738], [0.444, 3.638, 18.536], [4.986, 1.002, 12.416], [5.002, 8.09, 17.08], [0.101, 1.197, 14.172], [10.253, 9.76, 14.06], [3.656, 8.066, 12.602], [8.723, 8.938, 14.571], [3.333, 7.952, 16.285]]}, "structure_after_r2SCAN": {"cell_angstrom": [10.5, 10.5, 29.0], "elements": "O O O Si O Si O Si O O O Si Si O Si O Si O O Si O O O Si Si O O O Si Si O Si O Si O Si O Si O Si O O Si O Si O O O O Si O O O O O O O O O O Si O Si O Si O O O O O Si O Hf Hf O Hf O O O O O O Hf O Hf Hf O Hf O Hf O O O O O Hf Hf Hf O O Hf O Hf O O O O Hf Hf O O O Hf O O O Hf O O Hf O O O Hf O O O O O O Hf O Hf O O O Hf O O Hf O O Hf O O Nb O O Nb O O O O O O O B O O Nb O O Nb O Nb O Nb B O O", "tags": "11101001101000111110100100000011100101010110010010110101001111001000111022211212212212111122111211121212112121212212112221222121211121221212122111111111111111111111111111", "positions_angstrom": [[1.247, 5.485, 15.187], [3.713, 9.157, 13.001], [9.755, 6.833, 16.824], [3.048, 6.274, 8.251], [2.422, 5.769, 9.707], [3.704, 4.766, 5.785], [3.866, 1.414, 7.296], [3.792, 0.233, 12.735], [10.666, 8.804, 11.96], [5.513, 8.206, 5.171], [6.498, 6.2, 14.744], [8.765, 9.824, 6.103], [5.03, 0.634, 8.113], [2.208, 0.648, 5.347], [2.801, 0.839, 10.005], [8.128, 9.798, 11.206], [5.646, 7.107, 8.818], [8.708, 7.545, 10.519], [8.407, 1.671, 9.666], [8.962, 6.721, 6.294], [3.689, 4.602, 14.685], [8.94, 5.704, 7.574], [10.147, 10.12, 5.259], [2.138, 4.662, 14.167], [7.987, 1.631, 8.09], [7.657, 6.452, 5.324], [0.04, 3.918, 8.731], [5.44, 9.821, 7.221], [5.764, 9.775, 5.614], [8.961, 4.293, 8.371], [2.707, 0.61, 11.588], [7.316, 8.333, 11.043], [0.342, 1.446, 8.532], [3.611, 1.467, 5.695], [2.461, 5.691, 5.182], [6.082, 6.637, 13.162], [8.666, 0.412, 7.293], [8.817, 2.857, 10.706], [1.766, 6.825, 7.429], [0.924, 10.46, 8.813], [6.324, 6.992, 7.368], [5.733, 5.653, 9.545], [2.773, 5.768, 11.333], [6.371, 1.542, 8.163], [6.106, 6.777, 5.762], [6.493, 5.491, 12.1], [8.414, 3.063, 7.441], [5.112, 5.533, 5.359], [4.324, 0.41, 9.549], [1.471, 6.856, 5.82], [6.215, 8.224, 9.858], [10.27, 9.553, 9.45], [4.819, 0.511, 5.019], [1.892, 5.126, 12.574], [8.879, 8.308, 6.699], [4.097, 4.89, 11.406], [3.632, 4.993, 7.406], [3.628, 3.132, 5.373], [1.443, 7.836, 14.196], [10.44, 2.704, 10.895], [9.528, 8.977, 10.744], [6.746, 7.965, 12.496], [1.202, 9.896, 5.765], [1.726, 8.403, 5.286], [5.612, 4.756, 10.925], [1.096, 9.805, 7.37], [4.09, 7.516, 8.449], [7.354, 10.024, 5.287], [8.364, 4.241, 9.885], [2.332, 2.452, 9.787], [0.745, 2.699, 9.489], [10.402, 6.494, 5.553], [4.224, 8.757, 23.204], [9.48, 8.752, 23.217], [5.37, 0.004, 23.638], [0.669, -0.213, 17.726], [0.199, 1.422, 16.326], [0.444, 1.752, 21.82], [4.378, 8.988, 17.787], [5.696, 5.256, 21.82], [5.366, 3.506, 23.634], [7.397, 0.064, 19.994], [4.22, 5.253, 23.204], [8.226, 1.752, 21.634], [1.217, 7.216, 16.177], [1.562, 0.004, 22.102], [4.668, 1.0, 18.627], [9.4, 5.614, 18.496], [5.921, 3.18, 10.849], [6.099, 5.182, 19.242], [0.447, 8.753, 21.821], [8.222, 5.255, 21.633], [0.177, 9.121, 15.941], [6.64, 7.005, 20.012], [4.512, 6.979, 13.307], [1.556, 7.002, 22.098], [4.44, 0.418, 16.798], [3.348, 2.102, 19.531], [7.214, 1.11, 14.013], [2.93, 0.008, 23.577], [8.587, 8.463, 16.342], [0.124, 6.998, 23.632], [2.659, 5.256, 19.469], [5.366, 7.004, 23.635], [5.906, -0.275, 15.607], [1.629, 8.426, 17.893], [8.184, 0.004, 23.595], [2.97, 8.584, 19.338], [4.221, 1.753, 23.206], [2.08, -0.077, 19.601], [2.969, 5.25, 21.615], [9.75, 3.704, 16.838], [1.558, 3.502, 22.099], [2.975, 8.764, 21.617], [1.743, 3.448, 20.021], [5.702, 8.756, 21.825], [8.292, 1.925, 19.548], [9.3, 7.155, 19.633], [2.927, 3.505, 23.573], [9.478, 1.749, 23.216], [0.441, 5.251, 21.816], [3.424, 0.943, 14.127], [8.181, 7.004, 23.59], [6.812, 3.504, 22.116], [0.123, 3.5, 23.634], [6.929, 3.456, 20.006], [2.974, 1.751, 21.616], [8.205, 2.687, 12.159], [2.927, 7.006, 23.567], [6.996, 8.272, 17.611], [7.951, 8.6, 19.432], [10.257, 1.329, 18.871], [9.476, 5.25, 23.215], [9.369, 9.385, 18.096], [8.18, 3.503, 23.59], [8.23, 8.761, 21.634], [8.549, 2.258, 16.1], [0.128, 0.001, 23.637], [7.572, 5.427, 18.057], [6.816, 0.005, 22.119], [1.873, 7.011, 20.057], [5.7, 1.754, 21.826], [6.811, 7.005, 22.116], [4.269, 3.924, 19.404], [7.629, 1.939, 17.698], [1.648, 1.328, 14.957], [8.247, 0.04, 15.825], [7.196, 3.506, 15.434], [5.323, 3.982, 15.498], [5.129, 5.286, 17.032], [2.931, 7.373, 11.63], [2.444, 0.162, 16.41], [4.137, 6.66, 18.868], [1.634, 3.082, 14.338], [1.112, 5.102, 18.162], [4.69, 2.459, 16.2], [7.069, 0.245, 15.11], [6.425, 7.142, 15.449], [5.57, 3.347, 13.566], [6.37, 2.185, 12.515], [2.224, 2.344, 17.881], [9.646, 3.65, 19.442], [0.463, 3.062, 18.181], [5.24, 0.684, 12.187], [4.949, 7.252, 16.958], [0.581, 0.395, 13.815], [10.581, 8.956, 13.847], [3.696, 7.863, 12.648], [8.938, 8.244, 14.274], [3.383, 7.185, 16.128]]}, "run_times": ["melt and quench of 2 cells with the learned potential PET-MAD, 64 runs (170 atoms): 2,084 to 5,626 s each on 4 vCPUs (AMD EPYC, Intel Xeon).", "r²SCAN relaxation, 126 runs (170 atoms): 123 to 1,141 s each on 16 vCPUs (AMD EPYC, Intel Xeon).", "HSE06 single point, 4 runs (170 atoms): 560 to 1,243 s each on 16 vCPUs (Intel Xeon)."]}